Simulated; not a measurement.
{"formula": "GaN", "space_group": "F-43m", "property": "point defect", "of": {"defect": "Sn on Ga's site"}, "method": {"name": "DD-RSH-CAM supercell at one k-point, with the atoms held where r²SCAN left them after a search in PBEsol, and corrected for its size", "program": "VASP 6.6.1, with our DFT code for the band gap and the permittivities, and pydefect 0.10.1 for the correction", "known_error": "Seventeen donors' levels were 0.19 eV from measured ones on average, but the six deeper than 0.1 eV were 0.4 off and the worst 1.7."}, "notes": ["Charges from +1 to −1 were calculated, in a supercell of 54 atoms whose images lie 9.5 Å apart. There, at one mean-value k-point, away from Γ, VASP relaxed seven defect structures with PBEsol, and then, with r²SCAN, the best at each charge that the defect held. A relaxation stops, often at its first step in the second functional, once it is predicted to gain under 4 meV more in the first or 8 meV in the second, and that gain is counted. One that runs out of steps may have up to 50 meV left. The size correction (after Kumagai and Oba) uses a static permittivity of 9.9.", "A DX centre isn't ruled out, since the search has missed that deep state of charge −1 in other such donors. Only the nearest neighbours are listed, so longer bonds may be left out.", "A shallow level's depth isn't the hybrid's own, since the model takes its mass and permittivity from the study in r²SCAN.", "The remaining notes are on the crystal's structure and ground state.", "The gap in r²SCAN is typically 20 to 30% too narrow, by our tests."], "values": {"host_band_gap_eV": 3.42, "stable_charges": [1, 0], "transition_levels": [{"charges": "+1/0", "above_valence_band_eV": 3.4, "below_conduction_band_eV": 0.03, "kind": "shallow donor"}]}, "structure": {"cell": {"a": 4.498}, "sites": [["Ga", "4a", 0, 0, 0], ["N", "4c", 0.25, 0.25, 0.25]], "relaxed_in": "r²SCAN", "starting_structure": "a calculated one from the Open Quantum Materials Database"}, "ground_state": {"method": "r²SCAN", "program": "our DFT code", "energy_above_hull_meV_per_atom": 7, "magnetic_order": "none"}, "repeats": [{"of": "the study of a defect in DD-RSH-CAM", "report": ["Our DFT code repeated one DD-RSH-CAM run for each charge that counts, on the structure that was picked from VASP's runs, with its own PAW files. Counting from the valence-band top, it has (+1/0) shallow, about 0.025 eV from the conduction-band bottom by a hydrogen-like model (shallow, about 0.025 eV from the conduction-band bottom by a hydrogen-like model). VASP's values are in brackets. Any hydrogen-like estimate comes from our DFT code's own mass. The gap, the step from the supercell's k-point to the true valence-band top and the permittivity weren't repeated. Our DFT code's orbitals weren't examined, so VASP's runs decide which states count. A shallow level is a hydrogen-like estimate, and the search for a deeper state wasn't repeated.", "VASP finds no acceptor level, and the states that our DFT code repeated give none."], "run_times": {"this_calculation": ["Our DFT code, DD-RSH-CAM single point, 3 runs (54 atoms, 1 k-point): from 95 s to 3.8 min (spin-polarised) on 16 vCPUs (AMD EPYC), summing to 7.0 min.", "pydefect, finite-size charge corrections: 3 s on 4 vCPUs (Intel Xeon).", "Our DFT code, r²SCAN single point with band energies (2 atoms, 9×9×9 k-mesh, bands at 26 k-points): 4 s on 4 vCPUs (AMD EPYC).", "Together these used 1.9 vCPU-hours."]}}], "notes_on_the_results": {"notes": ["VASP then ran DD-RSH-CAM on two of the defect's structures and on the perfect cell, with the atoms held. Those are the states that were stable in r²SCAN or might become so, and the hybrid hasn't tested any other charge. The valence-band top is the perfect cell's highest level, moved by r²SCAN's step from its k-point to the true top, and the gap of 3.4 eV is DD-RSH-CAM's by our DFT code. DD-RSH-CAM's share of exact exchange falls from 100% at short range to 18% at long range, which is the inverse of the crystal's electronic permittivity, and is half way between at 0.3 Å.", "As the Fermi level rises through the gap, the defect's charge goes from +1 to 0. (+1/0) is shallow: no deeper state of its electron was found, and a hydrogen-like model with a calculated band mass of 0.18 free-electron masses binds it by roughly 0.025 eV. No negative state was found to be stable in the gap.", "Counting from the valence-band top, the study from r²SCAN's energies, in HSE06's gap of 3.0 eV, has (+1/0) shallow, about 0.025 eV from the conduction-band bottom by a hydrogen-like model.", "At a charge of +1, it has 4 N at 2.03 Å, where Ga had 4 N at 1.95 Å.", "The remaining notes are on the crystal's structure and ground state.", "The crystal lies 7 meV per atom above another structure of this formula, one from the Materials Project in space group P6_3mc."]}, "run_times": {"this_property": ["Our DFT code, r²SCAN DFPT permittivity and Born charges with their ground state (2 atoms, 9×9×9 k-mesh, 9×9×9 k-mesh for the density and further k-points of its own for the field's response): 8 s on 4 vCPUs (Intel Xeon Platinum 8488C).", "Our DFT code, RPA@r²SCAN dielectric matrix at one q-point with its ground state (2 atoms, 16 k-points, 204 empty bands, 150 eV screening cutoff): 1 s on 4 vCPUs (AMD EPYC).", "Our DFT code, DD-RSH-CAM single point (2 atoms, 7×7×7 k-mesh): 3 s on 16 vCPUs (AMD EPYC).", "Our DFT code, r²SCAN single point (2 atoms, 7×7×7 k-mesh): 3 s on 4 vCPUs (Intel Xeon 6975P-C).", "Our DFT code, HSE06 single point (2 atoms, 7×7×7 k-mesh): 2 s on 16 vCPUs (AMD EPYC).", "Our DFT code, r²SCAN single point with band energies (2 atoms, 9×9×9 k-mesh, bands at 4 k-points): 5 s on 4 vCPUs (AMD EPYC).", "Our DFT code, r²SCAN DFPT Γ-point phonons, permittivity and Born charges with their ground state (2 atoms, 9×9×9 k-mesh, 9×9×9 k-mesh for the density and further k-points of its own for the field's response): 14 s on 4 vCPUs (Intel Xeon Platinum 8124M).", "pydefect, finite-size charge corrections, 9 runs: 1 to 2 s each on 4 vCPUs (AMD EPYC), summing to 15 s.", "Its runs, timed or not, include those on the perfect crystal, and the semilocal search for the defect's structures."]}}